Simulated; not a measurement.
{"formula": "GaSe", "space_group": "P-6m2", "property": "self-trapping of a carrier as a small polaron", "of": {"carrier": "electron"}, "method": {"name": "r²SCAN+rVV10 supercell at one k-point, searched from several distortions in PBEsol, with the carrier's self-interaction avoided by taking its energy from an orbital of the distorted, neutral cell and its forces from a run with a twentieth of it, and corrected for the cell's size", "program": "VASP 6.6.1, with our DFT code for the permittivities, and pydefect 0.10.1 for the correction", "known_error": "In 34 cases in oxides and halides, of which only three were free holes, it agreed with measurement on whether a carrier traps itself."}, "notes": ["A starting distortion around a single atom was calculated for Ga, and for no other element.", "The remaining notes are on the crystal's structure and ground state.", "The gap in r²SCAN+rVV10 is typically 20 to 30% too narrow, by our tests."], "values": {"trapping_energy_eV": 0.0}, "structure": {"cell": {"a": 3.755, "c": 16.06}, "sites": [["Ga", "2g", 0, 0, 0.0757], ["Ga", "2h", "1/3", "2/3", 0.4243], ["Se", "2g", 0, 0, 0.3523], ["Se", "2i", "2/3", "1/3", 0.1478]], "relaxed_in": "r²SCAN+rVV10", "starting_structure": "a measured one from the Crystallography Open Database"}, "ground_state": {"method": "r²SCAN+rVV10", "program": "our DFT code", "energy_above_hull_meV_per_atom": 0, "magnetic_order": "none"}, "notes_on_the_results": {"notes": ["The supercell has 56 atoms, and its images lie 9.9 Å apart. In that cell, at one mean-value k-point, away from Γ, VASP relaxed three starting distortions with PBEsol, in which none bound the electron, and then the likeliest of them with r²SCAN+rVV10. In r²SCAN+rVV10, at that k-point, the undistorted cell's lowest empty orbital is 61% on Ga and 39% on Se, counting only what lies within spheres about the atoms, which would miss much of it if it is s-like.", "No self-trapped electron was found. Held on and around one Ga (one with 1 Ga and 3 Se neighbours), it costs 0.35 eV more than a free electron at the conduction-band bottom, and is on the verge of spreading out. So the trapping energy is given as 0. A large polaron, wider than the cell, isn't ruled out."]}, "run_times": {"this_property": ["Our DFT code, r²SCAN single point, 2 runs (8 atoms): 8 s (72 k-points) and 13 s (300 k-points) on 4 vCPUs (AMD EPYC).", "Our DFT code, r²SCAN single point with band energies, 2 runs (8 atoms, 72 k-points): 10 s (bands at 3 k-points) and 17 s (bands at 56 k-points) on 4 vCPUs (AMD EPYC).", "Our DFT code, r²SCAN DFPT Γ-point phonons, permittivity and Born charges with their ground state (8 atoms, 128 k-points, 432-point k-mesh for the density and further k-points of its own for the field's response): 59 s on 16 vCPUs (AMD EPYC).", "pydefect, finite-size charge corrections: 4 s on 4 vCPUs (Intel Xeon)."]}}